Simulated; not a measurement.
{"formula": "Li2PdTeO6", "space_group": "Pnn2", "property": "electric field gradients and quadrupole couplings", "method": {"name": "r²SCAN", "program": "dft", "known_error": "In our tests on 74 crystals, 83 quadrupole couplings of various elements lay typically 10% from the measured ones, and within 25% four times in five, though small ones can be far off."}, "notes": ["The gradients are for atoms at rest. Vzz is the tensor's principal value of largest size. A coupling is the size of eQVzz/h, for the isotope's tabulated quadrupole moment Q (Stone, IAEA, INDC(NDS)-0833, 2021). A site's number counts its element's sites in the structure's order.", "Spin–orbit coupling is left out, which can move the gradients at and beside Te. In our tests it moved some heavy elements' by next to nothing, and Bi's in Bi₂Se₃ by over half.", "The remaining notes are on the crystal's structure and ground state.", "In our tests on compounds of Rh, Ir, Pd, Pt or Au with oxygen or a halogen, the gap in r²SCAN was typically 30 to 50% narrower than HSE06's, which may itself be too wide."], "caution": "Some of these results are doubtful; see the notes after them.", "values": {"sites": {"Li1": {"Vzz_1e21_V_per_m2": -0.08, "asymmetry": 0.45, "Vzz_axis": "at 33° to its shortest bond (to O)", "isotope": "7Li", "quadrupole_coupling_size_MHz": 0.077, "highest_NQR_line_MHz": 0.04}, "Li2": {"Vzz_1e21_V_per_m2": -0.062, "asymmetry": 0.09, "Vzz_axis": "at 37° to its shortest bond (to O)", "isotope": "7Li", "quadrupole_coupling_size_MHz": 0.06, "highest_NQR_line_MHz": 0.03}, "Pd": {"Vzz_1e21_V_per_m2": null}, "Te": {"Vzz_1e21_V_per_m2": 3.82, "asymmetry": 0.4}, "O1": {"Vzz_1e21_V_per_m2": -13.8, "asymmetry": 0.61, "isotope": "17O", "quadrupole_coupling_size_MHz": 8.53, "highest_NQR_line_MHz": 2.41}, "O2": {"Vzz_1e21_V_per_m2": -13.1, "asymmetry": 0.72, "isotope": "17O", "quadrupole_coupling_size_MHz": 8.1, "highest_NQR_line_MHz": 2.24}, "O3": {"Vzz_1e21_V_per_m2": 13.7, "asymmetry": 0.91, "isotope": "17O", "quadrupole_coupling_size_MHz": 8.5, "highest_NQR_line_MHz": 2.28}}}, "structure": {"cell": {"a": 4.824, "b": 5.139, "c": 8.337}, "sites": [["Li", "2a", 0, 0, 0], ["Li", "2b", 0, 0.5, 0.3966], ["Pd", "2a", 0, 0, 0.6033], ["Te", "2b", 0, 0.5, 0.7891], ["O", "4c", 0.2055, 0.334, 0.6148], ["O", "4c", 0.2102, 0.821, 0.7768], ["O", "4c", 0.2453, 0.3333, 0.9403]], "relaxed_in": "r²SCAN", "starting_structure": "a calculated one from the Open Quantum Materials Database"}, "ground_state": {"method": "r²SCAN", "program": "dft", "energy_above_hull_meV_per_atom": 5, "magnetic_order": "none"}, "notes_on_the_results": {"notes": ["In 10²¹ V/m², Vzz comes out as −3.05 (asymmetry 0.10) at Pd. That isn't given as a value, since it's what is left of large parts that cancel, on which our codes have disagreed.", "Where the asymmetry is near 1, Vzz's sign and axis say little.", "The remaining notes are on the crystal's structure and ground state.", "The crystal lies 5 meV per atom above another structure of this formula, one from our own calculations in space group R3."]}, "run_times": {"this_property": ["r²SCAN single point with electric field gradients (20 atoms, 192 k-points): 50 s on 4 vCPUs (Intel Xeon)."]}}